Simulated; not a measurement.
{"formula": "ZnPtTeO6", "space_group": "P-31c", "property": "orbital make-up of the electronic states", "method": {"name": "r²SCAN, with Löwdin's projections of the states", "program": "our DFT code", "known_error": "In our tests on 61 crystals, our DFT code and VASP agreed within 0.05 eV on a centre and 1 point on a share nine times in ten, but another choice of orbitals often changes a share by 10 to 60% of itself, and typically moves a centre by 0.1 eV, or by 0.3 for an early metal's d and 0.7 for a metal's p."}, "notes": ["Our DFT code projects the states on free atoms' orbitals, made orthogonal by Löwdin's method, and our own script averages over energy, so counts and shares are approximate.", "A shell's centre is the mean energy of the middle 80% of its filled states, over all its element's atoms, and its marks are the means around their 10% and 90% points. Its count includes its share of the bonds, so a formally empty shell has one too.", "What a shell has below the lowest energy that is counted, as in the 2s bands of N, O and F, is left out, so its count can be short.", "In our tests against measurement (in arXiv:1505.05245 and arXiv:2007.11150), r²SCAN put the d states of Zn and Cd 1.6 to 3.2 eV too high.", "Energies are from the valence-band top, and states are counted down to −12 eV, or −17 for Zn 3d and Te 5s. A shell may have gaps between its marks, so its centre is a mean and needn't be a level. Weight in a distant band can pull a mark far out, and the centre too.", "The shares of the highest filled and the lowest empty state are means over any states that are degenerate with them. Those within 0.3 eV can differ, since a flatter band nearby can outweigh that state.", "These states are calculated without spin–orbit coupling, which would split Pt 5d and Te 5p.", "The remaining notes are on the crystal's structure and ground state.", "The gap of an oxide of Zn, Cd, In or tetravalent Sn in r²SCAN is often half the real one."], "caution": "Some of these results are doubtful; see the notes after them.", "values": {"filled_shells": {"Zn 3d": {"electrons_per_atom": 9.9, "centre_eV": -4.89, "lower_mark_eV": -6.0, "upper_mark_eV": -3.2}, "Pt 5d": {"electrons_per_atom": 7.6, "centre_eV": -3.71, "lower_mark_eV": -7.1, "upper_mark_eV": -0.4}, "Te 5s": {"electrons_per_atom": 0.8, "centre_eV": -10.11, "lower_mark_eV": -10.7, "upper_mark_eV": -4.7}, "Te 5p": {"electrons_per_atom": 1.2, "centre_eV": -6.29, "lower_mark_eV": -7.5, "upper_mark_eV": -2.8}, "O 2p": {"electrons_per_atom": 5.0, "centre_eV": -3.64, "lower_mark_eV": -7.0, "upper_mark_eV": -0.9}}, "shares_within_0.3_eV_of_the_valence_band_top_percent": {"O 2p": 65, "Pt 5d": 32, "Zn 3d": 1, "Te 5p": 1, "the rest": 2}, "shares_within_0.3_eV_of_the_conduction_band_bottom_percent": {"O 2p": 29, "Te 5s": 21, "Pt 5d": 3, "the rest": 47}, "shares_of_the_highest_filled_state_percent": {"O 2p": 67, "Pt 5d": 31, "the rest": 1}, "shares_of_the_lowest_empty_state_percent": {"O 2p": 25, "Te 5s": 20, "Pt 5d": 3, "the rest": 52}}, "structure": {"cell": {"a": 5.136, "c": 8.893}, "sites": [["Zn", "2b", 0, 0, 0], ["Pt", "2c", "1/3", "2/3", 0.25], ["Te", "2d", "2/3", "1/3", 0.25], ["O", "12i", 0.0091, 0.3541, 0.6317]], "relaxed_in": "r²SCAN", "starting_structure": "a calculated one from the Alexandria database"}, "ground_state": {"method": "r²SCAN", "program": "our DFT code", "energy_above_hull_meV_per_atom": 9, "magnetic_order": "none"}, "notes_on_the_results": {"notes": ["The rest of the states lies in shells that aren't named, such as most elements' outer s, or in no orbital, as between the atoms. At the conduction-band bottom it is so large that the named shells are a poor description. Most metals' empty p shells aren't projected on, so their neighbours' counts and shares take in part of that weight.", "The remaining notes are on the crystal's structure and ground state.", "The crystal lies 9 meV per atom above another structure of this formula, one built by analogy with a form of NiPtTeO₆, in space group P4_2nm."]}, "run_times": {"this_property": ["Our DFT code, r²SCAN single point with density of states (18 atoms, 108 k-points, 1,183-point k-mesh for the density of states): 18 s on 16 vCPUs (AMD EPYC)."]}}